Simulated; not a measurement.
{"material": "amorphous SiO₂/largely crystalline HfO₂ with an oxide layer of 50% B and 50% Pa, at 3.6×10¹⁴ cations/cm²", "family": "thinner and thicker dipole layers between amorphous silica and largely crystalline hafnia", "design": {"dopant": "Pa", "codopant": "B", "share": 50, "cations": 4}, "added_cations_1e14_per_cm2": {"B": 1.81, "Pa": 1.81}, "method": "Learned potentials made this structure. NEP89 quenched the two films, and PET-MAD relaxed them, and then, with every mass set to 25 u, melted the middle of the stack at 5000 K, held it at 3200 K for 4.5 ps, cooled it to 1400 K in 9 ps and then to 100 K, and relaxed it. r²SCAN at 500 eV (PAW, Γ point, dipole correction) then relaxed it for up to 12 steps, towards 0.12 eV/Å. Atoms tagged 0 stayed where the potentials put them, and those tagged 2 moved as one body. The undoped stacks' and crystalline oxides' values were calculated beforehand in the DFT code, with the same PAW files. A threshold shift is the vacuum step of a blank, which is the same stack with a layer of HfO₂, less this stack's. The blank's layer has as many cations as this one. What HSE06 adds to the blank is taken from a blank with eight. No cell was tested for whether bonds still join the silica to the hafnia.", "check_against_measurements": "At this dose the method failed its check. With La, Al and Y, mean shifts from the blank were 0.165 V off, where predicting no shift gives 0.166, though the three came out in the measured order. From the stack with no layer, which wasn't the check's zero, they were 0.05 V off. The measured values were interpolated or scaled from other doses, and the other elements and quantities are unchecked at this one. No measured shift was compared for B. No measured shift was compared for Pa.", "limits": "There is no silicon channel, gate metal or fixed charge, and the layer was put at the interface by hand. The potentials have no explicit long-range electrostatics. PET-MAD's energies favour large dipoles more than r²SCAN's do, so it probably exaggerates differences between layers. The slab's free faces can set its gap. The melt's height is fixed by an assumed volume for each oxide, which the added thickness mostly repeats.", "note": "This is one small glass. Its step scatters from glass to glass by 0.6 to 1.2 V, depending on the layer, so only the mean of many is a prediction. A state's shares are as the DFT code divides it among the atoms, and another division would give other shares.", "zero_of_the_shifts": "The blank only adds HfO₂ to HfO₂, which should shift nothing, yet its vacuum step lies 0.21 ± 0.05 V from that of the stack with no layer, for an unknown cause. So the zero of these shifts is unsure by about that much, and those from the blank were mostly more negative than the measured ones.", "threshold_shift_of_all_cells_V": {"mean": -0.231, "standard_error": 0.065, "cells": 126, "mean_from_the_stack_with_no_layer": -0.014}, "r2SCAN": {"vacuum_step_hafnia_less_silica_eV": -1.447, "slab_gap_eV": 3.386, "highest_filled_state_shares": {"O": 0.95, "Si": 0.01, "Hf": 0.03, "Pa": 0.01, "B": 0.0}, "lowest_empty_state_shares": {"O": 0.1, "Si": 0.0, "Hf": 0.0, "Pa": 0.9, "B": 0.0}, "threshold_shift_V": 0.447, "largest_force_left_eV_per_angstrom": 0.095, "dopants": {"B": {"effective_coordination_number": 2.99, "oxygen_bond_angstrom": 1.376, "share_of_its_oxygens_on_Si": 0.4, "share_of_its_oxygens_on_Hf": 0.4}, "Pa": {"effective_coordination_number": 5.37, "oxygen_bond_angstrom": 2.157, "share_of_its_oxygens_on_Si": 0.5, "share_of_its_oxygens_on_Hf": 0.4}}, "Si_O_Si_bridges": 41, "oxygens_on_one_Si": 14, "O_O_bonds": 0}, "structure_from_the_learned_potentials": {"cell_angstrom": [10.5, 10.5, 28.0], "elements": "O O Si O O O O Si Si O O Si O O O Si O O Si Si Si O O Si O O O Si O O Si Si O O O O O Si Si O O O Si Si O O Si O O Si O O O O O O O O O Si O Si Si O O O O Si Si O O Si O Hf O Hf O Hf Hf O O Hf Hf O O O O Hf O O O O O O O Hf O Hf O Hf O Hf O O Hf O O Hf O O O Hf O Hf O O O O O Hf O O O Hf O O O O Hf Hf O Hf Hf Hf O O O Hf O O O O O Hf Pa B O O O O O O Pa O O B", "tags": "011101000101001110010010000011001100010010101110111010100001101011110111112211121121222211222112111112122111222222221111121112121221121222211222111111111111", "positions_angstrom": [[2.293, 9.936, 7.245], [7.982, 0.596, 9.918], [4.334, 7.185, 11.947], [3.038, 4.781, 11.172], [10.026, 10.475, 7.45], [6.897, 10.266, 12.709], [7.614, 9.796, 6.141], [3.198, 8.731, 6.651], [0.568, 2.601, 8.718], [2.852, 7.69, 12.251], [9.346, 1.275, 5.353], [5.402, 10.037, 12.128], [1.461, 1.271, 8.726], [9.196, 4.045, 5.485], [5.038, 3.441, 12.462], [6.106, 6.216, 9.868], [3.91, 10.232, 16.746], [6.15, 9.936, 8.297], [1.002, 10.329, 8.144], [5.687, 3.279, 10.961], [3.392, 6.002, 7.527], [3.493, 7.612, 7.803], [7.237, 6.975, 10.74], [0.441, 7.893, 5.85], [5.853, 1.203, 6.335], [0.282, 7.858, 7.492], [1.754, 5.787, 7.593], [6.083, 5.442, 6.792], [4.683, 6.878, 10.382], [5.42, 0.094, 10.612], [0.398, 6.431, 8.302], [9.341, 2.633, 6.274], [6.096, 4.677, 10.307], [4.26, 2.818, 10.182], [2.081, 8.043, 5.578], [0.166, 2.857, 7.176], [4.703, 9.292, 6.169], [3.174, 3.961, 9.771], [6.062, 10.117, 6.68], [10.09, 9.16, 5.269], [4.11, 0.117, 12.824], [6.029, 2.026, 8.796], [9.95, 6.381, 14.697], [9.2, 10.286, 6.045], [0.99, 9.437, 9.52], [1.634, 3.651, 9.348], [0.245, 8.402, 10.496], [9.614, 5.577, 7.706], [9.421, 1.616, 12.07], [1.673, 8.127, 13.297], [9.706, 2.572, 9.664], [6.267, 6.156, 8.235], [9.22, 1.778, 14.432], [4.55, 5.86, 6.326], [0.908, 6.956, 14.142], [10.116, 6.56, 5.338], [7.469, 5.895, 6.019], [5.995, 3.833, 6.796], [8.076, 2.392, 7.254], [6.428, 0.534, 9.444], [5.403, 8.376, 12.332], [9.087, 5.544, 6.13], [8.612, 1.897, 10.703], [3.85, 4.76, 8.496], [9.171, 8.714, 10.573], [4.521, 5.908, 12.948], [0.585, 8.546, 12.104], [3.789, 4.488, 12.6], [6.465, 2.39, 7.278], [7.168, 2.593, 11.149], [0.457, 6.861, 9.861], [6.164, 8.534, 17.374], [6.346, 4.781, 19.085], [8.107, 0.757, 18.437], [4.626, 0.519, 20.721], [8.118, 1.78, 22.3], [1.135, 2.325, 16.99], [1.138, 6.092, 18.602], [2.873, 3.369, 17.436], [6.364, 2.932, 22.729], [6.476, 8.986, 15.887], [4.568, 6.004, 18.612], [9.864, 4.366, 21.198], [4.568, 2.242, 17.077], [4.626, 5.768, 20.716], [9.871, 0.49, 22.675], [1.115, 0.524, 20.717], [4.62, 7.028, 22.298], [9.654, 2.004, 18.428], [7.474, 1.836, 16.743], [9.874, 8.181, 22.727], [8.121, 8.496, 20.914], [4.623, 8.495, 20.909], [6.198, 9.773, 18.541], [8.061, 4.415, 17.191], [4.619, 1.78, 22.3], [6.308, 1.899, 18.967], [6.292, 3.304, 17.505], [4.697, 7.751, 17.419], [3.628, 0.286, 14.731], [4.623, 4.712, 17.109], [1.116, 1.781, 22.299], [1.354, 4.781, 17.103], [1.115, 3.248, 20.908], [1.117, 7.031, 22.294], [2.786, 1.9, 18.856], [0.711, 2.586, 13.313], [10.094, 3.702, 16.907], [6.375, 0.49, 22.672], [4.618, 3.242, 20.906], [2.868, 5.739, 22.66], [9.871, 9.618, 21.201], [8.114, 5.774, 20.717], [2.867, 4.361, 21.195], [8.116, 3.247, 20.91], [1.11, 5.772, 20.714], [2.966, 9.859, 19.124], [2.949, 4.616, 19.078], [7.025, 7.319, 18.054], [10.022, 8.618, 17.276], [8.921, 6.528, 13.416], [2.868, 8.178, 22.726], [9.382, 7.331, 15.903], [4.513, 0.775, 18.509], [9.991, 4.641, 18.918], [6.369, 5.739, 22.673], [1.27, 7.481, 17.085], [6.368, 8.18, 22.731], [2.795, 8.693, 17.523], [6.374, 9.614, 21.203], [8.126, 0.523, 20.719], [0.913, 0.924, 18.556], [8.227, 5.836, 18.612], [6.367, 4.365, 21.2], [2.65, 3.971, 13.62], [9.866, 2.932, 22.727], [2.868, 0.489, 22.668], [8.12, 7.028, 22.302], [2.867, 2.93, 22.725], [2.551, 1.911, 14.709], [9.831, 9.95, 19.094], [1.12, 8.498, 20.904], [9.865, 5.74, 22.67], [2.871, 9.614, 21.201], [8.124, 8.178, 12.342], [1.931, 2.802, 13.872], [10.01, 4.851, 15.268], [2.878, 7.134, 18.962], [9.815, 7.17, 18.715], [8.851, 9.281, 13.944], [2.292, 9.212, 14.352], [8.643, 10.064, 16.868], [7.545, 0.262, 14.919], [5.611, 0.891, 14.863], [1.11, 9.979, 17.192], [9.947, 1.988, 13.312]]}, "structure_after_r2SCAN": {"cell_angstrom": [10.5, 10.5, 28.0], "elements": "O O Si O O O O Si Si O O Si O O O Si O O Si Si Si O O Si O O O Si O O Si Si O O O O O Si Si O O O Si Si O O Si O O Si O O O O O O O O O Si O Si Si O O O O Si Si O O Si O Hf O Hf O Hf Hf O O Hf Hf O O O O Hf O O O O O O O Hf O Hf O Hf O Hf O O Hf O O Hf O O O Hf O Hf O O O O O Hf O O O Hf O O O O Hf Hf O Hf Hf Hf O O O Hf O O O O O Hf Pa B O O O O O O Pa O O B", "tags": "011101000101001110010010000011001100010010101110111010100001101011110111112211121121222211222112111112122111222222221111121112121221121222211222111111111111", "positions_angstrom": [[2.293, 9.936, 7.245], [7.904, 0.591, 9.996], [4.246, 7.182, 11.862], [3.017, 4.802, 11.16], [10.026, 10.475, 7.45], [6.672, 10.334, 12.515], [7.614, 9.796, 6.141], [3.198, 8.731, 6.651], [0.568, 2.601, 8.718], [2.752, 7.62, 12.157], [9.346, 1.275, 5.353], [5.176, 10.031, 11.961], [1.461, 1.271, 8.726], [9.196, 4.045, 5.485], [4.996, 3.486, 12.48], [6.033, 6.249, 9.828], [3.699, 10.214, 16.382], [6.15, 9.936, 8.297], [1.002, 10.329, 8.144], [5.652, 3.34, 10.98], [3.392, 6.002, 7.527], [3.493, 7.612, 7.803], [7.142, 7.123, 10.579], [0.441, 7.893, 5.85], [5.853, 1.203, 6.335], [0.282, 7.858, 7.492], [1.754, 5.787, 7.593], [6.083, 5.442, 6.792], [4.583, 6.859, 10.304], [5.237, 0.125, 10.473], [0.398, 6.431, 8.302], [9.341, 2.633, 6.274], [6.084, 4.749, 10.373], [4.26, 2.851, 10.186], [2.081, 8.043, 5.578], [0.166, 2.857, 7.176], [4.703, 9.292, 6.169], [3.158, 3.976, 9.764], [6.062, 10.117, 6.68], [10.09, 9.16, 5.269], [3.801, -0.015, 12.581], [6.029, 2.026, 8.796], [9.728, 6.386, 14.292], [9.2, 10.286, 6.045], [1.042, 9.431, 9.498], [1.621, 3.657, 9.348], [0.264, 8.419, 10.46], [9.614, 5.577, 7.706], [9.23, 1.68, 12.179], [1.6, 8.093, 13.212], [9.705, 2.528, 9.701], [6.267, 6.156, 8.235], [9.297, 2.147, 14.508], [4.55, 5.86, 6.326], [0.753, 6.892, 13.9], [10.116, 6.56, 5.338], [7.469, 5.895, 6.019], [5.995, 3.833, 6.796], [8.076, 2.392, 7.254], [6.374, 0.547, 9.428], [5.3, 8.392, 12.189], [9.087, 5.544, 6.13], [8.554, 1.922, 10.717], [3.85, 4.76, 8.496], [9.192, 8.736, 10.438], [4.518, 5.965, 12.911], [0.588, 8.686, 12.046], [3.766, 4.555, 12.594], [6.465, 2.39, 7.278], [7.119, 2.643, 11.127], [0.477, 6.864, 9.86], [5.892, 8.58, 16.917], [6.008, 4.825, 18.542], [7.796, 0.779, 18.028], [4.282, 0.52, 20.203], [7.774, 1.781, 21.782], [0.826, 2.23, 16.504], [0.768, 6.012, 18.065], [2.507, 3.333, 16.918], [6.02, 2.932, 22.211], [6.135, 9.175, 15.447], [4.181, 5.982, 18.097], [9.521, 4.367, 20.68], [4.236, 2.216, 16.586], [4.282, 5.769, 20.198], [9.528, 0.491, 22.156], [0.771, 0.525, 20.199], [4.276, 7.029, 21.78], [9.345, 1.983, 17.951], [7.186, 1.856, 16.287], [9.53, 8.182, 22.209], [7.778, 8.497, 20.396], [4.279, 8.496, 20.391], [5.907, 9.781, 18.133], [7.737, 4.378, 16.66], [4.275, 1.781, 21.782], [5.985, 1.949, 18.479], [5.937, 3.333, 17.006], [4.456, 7.749, 16.982], [3.53, 0.39, 14.489], [4.265, 4.698, 16.591], [0.772, 1.782, 21.781], [0.944, 4.677, 16.574], [0.771, 3.249, 20.39], [0.774, 7.032, 21.776], [2.459, 1.907, 18.378], [0.602, 2.868, 13.062], [9.694, 3.517, 16.21], [6.031, 0.491, 22.154], [4.274, 3.243, 20.388], [2.524, 5.74, 22.142], [9.527, 9.619, 20.683], [7.77, 5.775, 20.199], [2.523, 4.362, 20.677], [7.772, 3.248, 20.392], [0.766, 5.772, 20.196], [2.587, 9.84, 18.589], [2.584, 4.609, 18.552], [6.91, 7.438, 17.465], [9.662, 8.576, 16.838], [8.825, 6.642, 12.941], [2.525, 8.179, 22.208], [9.03, 7.284, 15.456], [4.175, 0.785, 18.072], [9.61, 4.634, 18.473], [6.025, 5.74, 22.155], [0.879, 7.44, 16.59], [6.025, 8.181, 22.213], [2.452, 8.652, 16.92], [6.03, 9.615, 20.685], [7.782, 0.524, 20.201], [0.613, 0.881, 18.056], [7.923, 5.817, 18.086], [6.023, 4.366, 20.682], [2.6, 4.106, 13.615], [9.522, 2.933, 22.209], [2.525, 0.49, 22.15], [7.776, 7.029, 21.784], [2.524, 2.931, 22.207], [2.341, 1.931, 14.389], [9.482, 9.938, 18.603], [0.777, 8.499, 20.386], [9.521, 5.741, 22.152], [2.528, 9.615, 20.682], [7.98, 8.338, 12.1], [1.818, 2.954, 13.665], [9.678, 4.838, 14.724], [2.518, 7.113, 18.362], [9.504, 7.147, 18.269], [8.684, 9.442, 13.691], [2.275, 9.027, 14.388], [8.308, 10.096, 16.429], [7.347, 0.408, 14.615], [5.401, 1.08, 14.435], [0.756, 9.928, 16.699], [9.888, 2.238, 13.277]]}, "run_times": ["melt and quench of 2 cells with the learned potential PET-MAD, 64 runs (156 atoms): 2,902 to 4,770 s each on 4 vCPUs (AMD EPYC).", "r²SCAN relaxation, 127 runs (156 atoms): 248 to 3,036 s each on 16 vCPUs (AMD EPYC, Intel Xeon).", "HSE06 single point, 4 runs (156 atoms): 382 to 562 s each on 16 vCPUs (AMD EPYC)."]}